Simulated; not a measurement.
{"step": "Zn(C2H5)F* → Zn(C2H5)* + F*", "face": "W(110)", "about": "Part of a network of reactions for the thermal atomic layer deposition of W on itself. The slab was cut from the crystal at rev-vdW-DF2's lattice (a = 3.172 Å), and is 6.7 Å thick, with its lowest 50% of atoms held. In rev-vdW-DF2's tests of this slab with Cl, CO and an adatom, a finer k-mesh than the energies' moved an energy of adsorption by up to 0.04 eV (2.1%), a wider cell (where the site was the same) by 0.010 eV (0.5%), and more held layers by 0.02 eV (0.8%), where the percentages are of those energies' mean size.", "method": "Plane-wave PAW DFT in our DFT code. rev-vdW-DF2 made the structures and vibrations, from starts that learned potentials proposed, and r²SCAN+rVV10, optB88-vdW and RPBE are single points on those structures. optB88-vdW is close kin to rev-vdW-DF2, so their agreement shows little, and RPBE has no dispersion, so it binds large fragments too weakly. A star marks what is adsorbed. Each fragment is alone in its cell on a clean face, where a film that grows is crowded and rough. Energies are electronic, with no zero-point energy unless they say so. The slab is W64, with its lowest 32 atoms held, in a cell of 1.14 nm² by 25 Å, with a dipole correction. Its k-mesh is 3×3 for structures and 3×3 for energies, which are extrapolated from a Gaussian smearing of 0.2 eV. Each energy had a search for lower electronic states. rev-vdW-DF2's also tested for a magnet, and the other methods have spin only where it found one. Wavenumbers are with the slab held still, so by the reduced mass the stretch of a bond to one of its atoms is too low, by up to about half where that atom is much the lighter. Reactants and products are each at their lowest found, and apart, from runs that aren't among those timed here. Free molecules and solids were relaxed in rev-vdW-DF2 too, in cells and meshes of their own, and each method has one cutoff for them and the slab. Atoms count as bonded within 1.22 times the sum of their covalent radii plus 0.1 Å, and hollows of different stacking aren't told apart.", "search": "The learned potential PET-MAD began 18 scans and 40 guesses with the bonds half made, and refined the lowest, which it also tried at 24 other places. Another learned potential climbed from 32 copies of the lowest tops. DFT tried 3 of the lowest paths, and a lower one may exist. Moves between sites and conformers are taken to be faster than the step. One calculator jumped between all these structures, which is the likely cause of any warning on its trajectory's energy.", "known_errors": ["Against 15 barriers of small molecules on Ru, Rh, Ir and NiAl, derived from measurements (three are those of functionals that match molecular beams, one of them RPBE), the mean absolute error was 0.41 eV (46% of the mean size) in rev-vdW-DF2, 0.50 (55%) in r²SCAN+rVV10, 0.35 (39%) in optB88-vdW and 0.16 (18%) in RPBE. On average rev-vdW-DF2 put the 7 from the gas 0.56 eV (77%) too low, the 5 splittings on the surface 0.29 eV (31%) too low and the 3 recombinations 0.28 eV (22%) too high. In rev-vdW-DF2, 29 differences between them of over 0.2 eV (0.87 on average) were 58% off, and 86% had the right sign. So rev-vdW-DF2 missed our pass mark (0.2 eV and 25%, with differences under 50% off and 85% right in sign). RPBE met it. Trends between faces are barely tested. No measured case had a halogen, a precursor or a large ligand, or was on Mo or a silicide.", "In all 26 whole reactions that were checked against tabulated enthalpies (of metal halides, carbonyls and RuO₄), all four methods put the way from the gaseous precursor to the film too far uphill, by a mean 1.6 to 1.9 eV a molecule (47% to 57% of the mean size). Their spread doesn't show this error, and how it's shared among the steps is unknown.", "A random 162 steps were searched again on PET-MAD alone, about three times as hard and from another seed. In rev-vdW-DF2 its top was over 0.1 eV lower (about 14% of a typical barrier) in 24, and that much higher in 11. Only 10 of the lower ones were converged saddles that lead to the products, and those were at most 0.5 eV lower.", "As a test of the program alone, VASP made r²SCAN+rVV10 single points on the same structures for 1099 steps of smaller fragments without spin. Its barriers differed from our DFT code's by a mean 0.004 eV (0.6% of their mean size), and by at most 0.03."], "outcome": "On the lowest proposed path DFT found no saddle, and its start relaxed straight to the products. The top is no stationary point: DFT relaxed it with its reacting coordinates held where PET-MAD's path was highest, and with springs on any other bond within the adsorbate that was about to part.", "top_above_the_reactants_eV": {"rev-vdW-DF2": -0.03, "r²SCAN+rVV10": -0.02, "optB88-vdW": -0.03, "RPBE": 0.01, "range": "0.04 eV, of values near zero (0.01 eV without RPBE)"}, "top_above_the_free_molecule_eV": {"rev-vdW-DF2": -2.1, "r²SCAN+rVV10": -2.44, "optB88-vdW": -2.16, "RPBE": -1.35, "range": "1.09 eV, 54% of their mean size (0.34 eV without RPBE)", "signs": "agree"}, "reaction_energy_eV": {"rev-vdW-DF2": -0.17, "r²SCAN+rVV10": -0.2, "optB88-vdW": -0.15, "RPBE": -0.1, "range": "0.10 eV, 65% of their mean size (0.05 eV without RPBE)", "signs": "agree"}, "rates": {"about": "By transition-state theory, at kT/h over the highest in free energy of the top and the two sides, with no tunnelling, diffusion or count of equivalent paths. Where two fragments meet, a constant is per site, and is to be multiplied by both coverages. The adsorbate's atoms vibrate harmonically on a rigid slab, with imaginary modes and those under 50 cm⁻¹ raised to that, which understates the entropy of what is loosely bound.", "°C": [200, 300, 400], "forward": {"rev-vdW-DF2_zero_point_change_to_the_top_eV": 0.0, "rev-vdW-DF2_prefactor_over_the_top_at_300_°C_per_s": "1.1e+12", "log10_rate_constant_per_s": {"rev-vdW-DF2": [12.4, 12.3, 12.3], "r²SCAN+rVV10": [12.2, 12.2, 12.2], "optB88-vdW": [12.4, 12.3, 12.3], "RPBE": [11.9, 12.0, 12.0], "range": [0.5, 0.3, 0.3], "range_without_RPBE": [0.2, 0.1, 0.1]}}, "backward": {"rev-vdW-DF2_zero_point_change_to_the_top_eV": 0.0, "rev-vdW-DF2_prefactor_over_the_top_at_300_°C_per_s": "1.0e+12", "log10_rate_constant_per_s": {"rev-vdW-DF2": [10.4, 10.7, 10.9], "r²SCAN+rVV10": [10.0, 10.4, 10.6], "optB88-vdW": [10.6, 10.9, 11.0], "RPBE": [10.8, 11.0, 11.2], "range": [0.8, 0.6, 0.6], "range_without_RPBE": [0.6, 0.5, 0.4]}}, "from_the_gas": {"about": "Of an ideal gas that is trapped at every collision, and then either leaves or takes this step, on 15 sites a nm².", "collisions_per_site_and_s_at_10_Pa": [7600.0, 6900.0, 6400.0], "log10_chance_per_collision": {"rev-vdW-DF2": [0.0, 0.0, 0.0], "r²SCAN+rVV10": [0.0, 0.0, 0.0], "optB88-vdW": [0.0, 0.0, 0.0], "RPBE": [0.0, 0.0, 0.0], "range": [0.0, 0.0, 0.0], "range_without_RPBE": [0.0, 0.0, 0.0]}}}, "in_rev-vdW-DF2": {"apart": {"Zn(C2H5)F*": "Zn to 3 W; F to 1 W", "Zn(C2H5)*": "Zn to 3 W", "F*": "F to 2 W"}, "along_the_path": {"top": {"eV_against_the_top_on_the_structures_mesh": 0.0, "parting_Zn1–F9_Å": 2.73, "bonded": "Zn to 2 W; F to 2 W"}, "after": {"eV_against_the_top_on_the_structures_mesh": -0.16, "parting_Zn1–F9_Å": 4.05, "bonded": "Zn to 4 W; F to 2 W"}}, "at_the_top": {"bonds_to_the_slab_Å": {"Zn1–W(s)": [2.71, 2.77], "F9–W(s)": [2.16, 2.16]}, "own_bonds_Å": {"Zn1–C2": 1.98, "C2–H3": 1.1, "C2–H4": 1.1, "C2–C5": 1.53, "C5–H6": 1.1, "C5–H7": 1.1, "C5–H8": 1.1}, "bader_charge_e": -0.62, "bader_charges_e": {"Zn1": 0.37, "C2": -0.26, "H3": -0.01, "H4": -0.01, "C5": 0.04, "H6": -0.01, "H7": -0.01, "H8": -0.01, "F9": -0.73}, "work_function_eV": {"clean": 5.02, "with_it": 4.94}, "d_band_centre_of_the_bonded_atoms_when_clean_eV": 0.0, "largest_move_of_a_slab_atom_Å": 0.07, "wavenumbers_cm-1": "15i 13 47 56 78 119 129 195 224 233 378 486 593 889 926 990 1120 1206 1364 1400 1442 1446 2915 2935 2976 2977 3005", "structure_Å": "Zn1 0.00 0.00 2.35; C2 -0.14 0.12 4.32; H3 0.32 1.08 4.60; H4 0.50 -0.68 4.72; C5 -1.58 0.01 4.84; H6 -1.60 0.08 5.94; H7 -2.22 0.82 4.45; H8 -2.05 -0.94 4.56; F9 -2.65 0.03 1.72; W(s) 0.64 -1.21 0.01; W(s) -0.22 1.41 -0.02; W(s) -2.08 -1.25 0.06; W(s) -3.05 1.36 0.06"}}, "notes": ["No barrier was sought between the gas and its adsorbed state."], "run_times": ["a search for a fragment's poses with the learned potential PET-MAD (73 atoms): 365 s on 16 vCPUs (AMD EPYC).", "a search for a step's saddles with the learned potential PET-MAD (73 atoms): 550 s on 16 vCPUs (AMD EPYC).", "rev-vdW-DF2 search for a saddle and its ends in our DFT code, with the learned potential PET-MAD choosing the steps, 2 runs (73 atoms): 583 to 3,257 s each on 16 vCPUs (AMD EPYC, Intel Xeon).", "rev-vdW-DF2 relaxation of a slab in our DFT code (64 atoms): 78 s on 16 vCPUs (Intel Xeon).", "rev-vdW-DF2 single point on a slab in our DFT code, with a search for lower electronic states, 3 runs (64 to 73 atoms): 122 to 364 s each on 16 vCPUs (AMD EPYC, Intel Xeon).", "r²SCAN+rVV10 single point on a slab in our DFT code, with a search for lower electronic states, 2 runs (64 to 73 atoms): 151 to 401 s each on 16 vCPUs (AMD EPYC, Intel Xeon).", "optB88-vdW single point on a slab in our DFT code, with a search for lower electronic states, 2 runs (64 to 73 atoms): 45 to 59 s each on 16 vCPUs (AMD EPYC).", "RPBE single point on a slab in our DFT code, with a search for lower electronic states, 2 runs (64 to 73 atoms): 29 to 308 s each on 16 vCPUs (AMD EPYC, Intel Xeon).", "searches for saddles and their ends with a learned potential, and not DFT (73 atoms): 18 s on one shared H100.", "rev-vdW-DF2 force constants of an adsorbate by finite differences in our DFT code, 2 runs (73 atoms): 923 to 2,051 s each on 16 vCPUs (AMD EPYC, Intel Xeon)."]}